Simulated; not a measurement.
{"film": "amorphous TiO₂", "guest": "Ir", "charge": "+1", "method": "Plane-wave PAW DFT in our DFT code, at Γ, in fixed periodic cells with one added atom of the guest. Many starts were proposed by a learned potential, and r²SCAN found every structure here, with a cutoff of 330 eV, coarse grids and a held total spin. Energies are single points at those structures, with a free spin and the program's search for lower electronic states, in r²SCAN, r²SCAN+rVV10 and PBEsol at 570 eV, and in HSE06 and DD-PBE0 at 510 eV. (The cutoffs are smooth, and the program's warnings quote their upper ends, 10% higher.) Another method may prefer another site, spin or path than r²SCAN's. DD-PBE0 is PBE0 with 1/ε∞ of exact exchange, here 0.18. A full shell with a wide gap was tested for a magnetic state only in r²SCAN. There is no spin–orbit coupling, and no thermal or zero-point term. A cell's highest filled and lowest empty Kohn–Sham levels are given where they lie at the guest, shifted for its images, which can put them outside the gap.", "cells": "The film is modelled by 6 periodic cells, with no surface, which were chosen from 8 for a low energy and a wide gap. First the learned potential PET-MAD-S 1.6 quenched them from the melt at a median rate of about 50 K/ps, with springs to keep hot anions from pairing. r²SCAN, in an earlier build of our DFT code, then aged each by keeping whichever of over 100 local disturbances lowered it, and r²SCAN+rVV10 relaxed it to zero stress. This record uses 3 of them.", "check_against_measurements": "This film and charge haven't been checked. In the method's main check, which it missed, singly charged ions' barriers in SiO₂ and As₂Se₃ were about a quarter too low. Six looser comparisons were from 56% too low to 31% too high, and four disputed or doubtful measurements were missed by factors of 2 to 9.", "known_errors": "Cells' barriers scatter by a median 21% of their mean. A missed chain leaves a barrier too high, and a missed site too low. Searched twice as hard from another seed, 11 barriers under 2.8 eV moved by a mean of 7% (37% at worst). Higher ones are usually too high: 11 moved by a mean of 12% (39% at worst), mostly downwards. The RPA, at r²SCAN's structures, differed from 113 full shells' barriers by a mean of 4%, and VASP's r²SCAN from 14 barriers by 1%. In cells four times as large, 9 barriers at charge +1 moved by a mean of 1.4%, and 3 other saddles weren't found again. Real films have rarer and deeper traps, and other defects, than a few small cells do.", "film_alone": {"atoms_in_a_cell": {"O": 72, "Ti": 36}, "density_g_per_cm3": 3.83, "r²SCAN_permittivity_at_Γ_as_a_median_of_three_cells": {"static": 33.0, "optical": 5.44}, "gap_at_Γ_eV": {"r²SCAN": 3.01, "r²SCAN+rVV10": 3.01, "PBEsol": 2.63, "HSE06": 4.2, "DD-PBE0": 4.3}}, "definitions": "A cell's barrier is the highest top on the lowest chain of hops found that takes the guest from its lowest site to a site at least 10 Å away, and counts from the lowest site. The search, in r²SCAN, pulled the guest from the low sites in many directions, ran elastic bands between some of them, converged the saddles that mattered, and relaxed to both sides of each. The other methods were run only at the first site and r²SCAN's one or two highest tops, so they can miss their own highest. It's that atom's own barrier, with no field and no other defect. The charge is the whole cell's, and the barrier has no correction for its images. The film's strain energy is that of its atoms as they stand, with the guest taken away, over the untouched film. Its lasting change compares the last site with the first, each emptied and relaxed. Two of the film's atoms count as bonded up to 0.33 Å over their covalent radii's sum, unless both are Si, Ge, B or P and they share two or more N, O or C neighbours. A bond is listed as broken or made only if their distance also changes by over 0.5 Å, and a metal's contacts with metals, Si or Ge aren't listed.", "this_charge's_mean_energy_over_the_stablest_at_mid-gap_eV": {"r²SCAN": 1.26, "HSE06": 1.59}, "mean_barrier_eV": {"r²SCAN": 2.51, "r²SCAN+rVV10": 2.5, "PBEsol": 2.49, "HSE06": 2.66, "DD-PBE0": 2.57}, "methods_spread_percent_of_r²SCAN's": 7, "methods_agree_on_the_cells'_order": true, "rates": {"about": "log₁₀ of the rate a second of such a move, from each method's mean barrier, with an assumed prefactor of 10¹³ a second, no field, and the film and the charge unchanged. An error of 0.2 eV is 1.5 powers of ten at 400 °C.", "100 °C": {"r²SCAN": -20.9, "r²SCAN+rVV10": -20.8, "PBEsol": -20.6, "HSE06": -22.9, "DD-PBE0": -21.7, "r²SCAN's_slowest_and_fastest_cells": [-23.2, -17.5]}, "400 °C": {"r²SCAN": -5.8, "r²SCAN+rVV10": -5.7, "PBEsol": -5.6, "HSE06": -6.9, "DD-PBE0": -6.2, "r²SCAN's_slowest_and_fastest_cells": [-7.1, -3.9]}}, "by_cell": {"cell 1": {"search": "14 paths that a learned potential proposed, 377 pulls and 17 bands met 239 sites and 68 converged saddles, in 14,342 force calls, of which the last 3,677 gained little or nothing.", "barrier_eV": {"r²SCAN": 2.61, "r²SCAN+rVV10": 2.6, "PBEsol": 2.35, "HSE06": 2.8, "DD-PBE0": 2.69}, "r²SCAN": {"lowest_site": {"film's_bonds_changed": "none", "neighbours_Å": "O 1.98, O 2.00, O 2.00, O 2.03, Ti 2.48", "guest's_Bader_charge_e": 0.71, "cell's_moment_μB": 0, "highest_filled_level": {"over_the_film's_valence_edge_eV": 1.59, "share_on_the_guest": 0.65}, "film's_strain_energy_eV": 1.17, "atoms_within_3.6_Å_of_the_guest_xyz": "O 1.13 -0.79 -1.42; O -0.13 -1.97 0.28; O -1.35 0.68 1.32; O 0.20 1.97 -0.46; Ti -1.73 -1.22 1.30; Ti -1.20 1.78 -1.72; Ti 2.94 -0.46 -0.80; Ti -1.25 2.52 1.38; Ti 0.19 -2.64 -1.69; O 2.86 1.27 -0.37; Ti 1.27 -2.41 1.59; O -0.63 0.40 -3.16; O -1.64 -1.78 -2.20; O -3.09 -1.16 0.11; O -0.12 -1.83 2.84; O 2.78 -1.87 0.47; O -2.72 0.73 -1.93; O 0.55 2.63 2.11; O -2.17 2.71 -0.33; Ti 1.97 2.66 -1.12"}, "highest_top": {"distance_from_the_lowest_site_Å": 8.9, "film's_bonds_changed_since_then": {"broken": {"Ti–O": 5}, "made": {"Ti–O": 5}}, "neighbours_Å": "O 1.97, O 1.99, O 2.00, O 2.28, O 2.38", "guest's_Bader_charge_e": 0.71, "cell's_moment_μB": 0, "highest_filled_level": {"over_the_film's_valence_edge_eV": 1.86, "share_on_the_guest": 0.55}, "film's_strain_energy_eV": 2.99, "atoms_within_3.6_Å_of_the_guest_xyz": "O -1.08 1.60 -0.39; O 1.27 -0.60 -1.41; O -1.41 0.00 1.42; O 1.66 -0.47 1.50; O -0.52 -2.24 0.61; Ti 1.53 1.30 -1.52; Ti 0.05 -1.17 2.36; Ti 0.46 -2.36 -1.16; Ti -2.52 1.61 0.90; O -0.05 1.50 -2.77; Ti -2.54 -1.68 1.02; O 3.01 1.35 -0.40; Ti -1.88 1.79 -2.12; Ti 2.77 1.11 1.56; O -0.88 -2.27 -2.34; O -2.48 0.11 -2.45; O -1.37 2.25 2.33; O 2.00 -2.91 0.38"}, "hops": [{"top_eV": 2.5, "neighbours_at_the_top_Å": "O 1.98, O 2.03, O 2.08, O 2.51", "next_site_eV": 0.71, "neighbours_there_Å": "O 1.96, O 2.02, O 2.06, O 2.17", "guest_moves_Å": 3.4, "film's_largest_move_Å": 0.5, "lesser_sites_passed": 5}, {"top_eV": 1.72, "neighbours_at_the_top_Å": "O 1.94, O 2.01, O 2.53", "next_site_eV": 0.33, "neighbours_there_Å": "O 1.99, O 2.02, O 2.04, O 2.08, Ti 2.61", "guest_moves_Å": 2.8, "film's_largest_move_Å": 0.5, "lesser_sites_passed": 2}, {"top_eV": 2.35, "neighbours_at_the_top_Å": "O 2.00, O 2.01, O 2.10, O 2.33, Ti 2.47, O 2.51", "next_site_eV": 0.96, "neighbours_there_Å": "O 2.00, O 2.03, O 2.05, O 2.08, Ti 2.54", "guest_moves_Å": 1.5, "film's_largest_move_Å": 0.4, "lesser_sites_passed": 1}, {"top_eV": 2.37, "neighbours_at_the_top_Å": "O 2.00, O 2.01, O 2.14, O 2.44, O 2.45, O 2.47, Ti 2.57", "next_site_eV": 1.3, "neighbours_there_Å": "O 1.97, O 1.99, O 2.03, O 2.04, Ti 2.53", "guest_moves_Å": 1.6, "film's_largest_move_Å": 1.3, "lesser_sites_passed": 1}, {"top_eV": 2.61, "neighbours_at_the_top_Å": "O 1.97, O 1.99, O 2.00, O 2.28, O 2.38", "next_site_eV": 1.27, "neighbours_there_Å": "O 1.96, O 2.02, O 2.03, O 2.06, O 2.49, Ti 2.53, Ti 2.56", "guest_moves_Å": 1.3, "film's_largest_move_Å": 0.7, "lesser_sites_passed": 2}, {"top_eV": 2.54, "neighbours_at_the_top_Å": "O 1.91, O 1.96, O 2.00, O 2.65, O 2.66", "next_site_eV": 1.98, "neighbours_there_Å": "O 1.99, O 2.02, O 2.04, O 2.08", "guest_moves_Å": 1.1, "film's_largest_move_Å": 0.7, "lesser_sites_passed": 1}], "film's_bonds_changed_at_the_end": {"broken": {"Ti–O": 5}, "made": {"Ti–O": 5}}, "lasting_change_in_the_film_eV": 0.05}}, "cell 2": {"search": "258 pulls and 13 bands met 135 sites and 26 converged saddles, in 7,254 force calls, of which the last 3,924 gained little or nothing.", "barrier_eV": {"r²SCAN": 2.26, "r²SCAN+rVV10": 2.26, "PBEsol": 2.15, "HSE06": 2.23, "DD-PBE0": 2.21}, "r²SCAN": {"lowest_site": {"film's_bonds_changed": "none", "neighbours_Å": "O 1.96, O 2.01, O 2.03, O 2.04", "guest's_Bader_charge_e": 0.73, "cell's_moment_μB": 0, "highest_filled_level": {"over_the_film's_valence_edge_eV": 1.25, "share_on_the_guest": 0.6}, "film's_strain_energy_eV": 1.35, "atoms_within_3.6_Å_of_the_guest_xyz": "O -0.03 -1.84 0.68; O -0.17 1.96 -0.42; O 2.01 -0.12 -0.24; O -2.02 -0.23 0.07; Ti 1.74 1.89 -0.60; Ti 0.30 -1.21 2.49; Ti -2.19 1.31 1.13; Ti -1.73 -2.21 -0.22; O -1.42 -0.04 2.63; O 1.54 1.05 -2.37; O 1.78 2.29 1.34; O 0.89 0.56 3.19; Ti 2.54 -0.59 -2.18; O 2.19 -1.13 2.35; Ti -1.30 2.89 -1.64; O -1.73 -2.45 -1.95"}, "highest_top": {"distance_from_the_lowest_site_Å": 2.3, "film's_bonds_changed_since_then": {"broken": {"Ti–O": 1}}, "neighbours_Å": "O 1.96, O 2.00, O 2.03, O 2.35, O 2.54, Ti 2.61", "guest's_Bader_charge_e": 0.65, "cell's_moment_μB": 0, "highest_filled_level": {"over_the_film's_valence_edge_eV": 1.54, "share_on_the_guest": 0.6}, "film's_strain_energy_eV": 2.05, "atoms_within_3.6_Å_of_the_guest_xyz": "O 1.85 0.50 -0.40; O 0.65 -0.98 1.61; O -0.10 0.57 -1.95; O -1.93 0.69 1.16; O -1.65 -1.81 0.67; Ti -0.57 0.09 2.52; Ti -2.43 -0.56 -0.75; O 0.09 1.84 2.09; Ti 1.68 2.24 0.66; Ti 0.15 -2.83 0.71; Ti 1.75 0.28 -2.41; Ti 2.75 -0.76 1.23; O 2.44 0.93 1.98; O -2.58 1.07 -1.75; O 2.02 -2.56 0.57; O -0.18 -3.22 -1.05; O 2.16 -1.69 -2.03"}, "hops": [{"top_eV": 1.97, "neighbours_at_the_top_Å": "O 1.91, O 2.02, O 2.14, Ti 2.32, O 2.35, O 2.52", "next_site_eV": 0.87, "neighbours_there_Å": "O 1.94, O 1.98, O 2.02, O 2.12, Ti 2.52", "guest_moves_Å": 1.9, "film's_largest_move_Å": 0.3, "lesser_sites_passed": 2}, {"top_eV": 2.26, "neighbours_at_the_top_Å": "O 1.96, O 2.00, O 2.03, O 2.35, O 2.54, Ti 2.61", "next_site_eV": 0.63, "neighbours_there_Å": "O 1.95, O 1.99, O 2.11, O 2.14, Ti 2.52", "guest_moves_Å": 1.7, "film's_largest_move_Å": 0.6, "lesser_sites_passed": 3}, {"top_eV": 1.93, "neighbours_at_the_top_Å": "O 1.98, O 2.01, O 2.02, O 2.52, Ti 2.92", "next_site_eV": 0.24, "neighbours_there_Å": "O 2.02, O 2.02, O 2.06, O 2.09", "guest_moves_Å": 1.4, "film's_largest_move_Å": 0.9, "lesser_sites_passed": 1}, {"top_eV": 2.02, "neighbours_at_the_top_Å": "O 2.06, O 2.08, O 2.08, O 2.08, Ti 2.50, O 2.67", "next_site_eV": 1.08, "neighbours_there_Å": "O 1.99, O 2.02, O 2.12, O 2.21, O 2.59, Ti 2.92", "guest_moves_Å": 1.3, "film's_largest_move_Å": 1.6, "lesser_sites_passed": 2}, {"top_eV": 2.06, "neighbours_at_the_top_Å": "O 1.99, O 1.99, O 2.16, O 2.33, Ti 2.48, O 2.50", "next_site_eV": 0.57, "neighbours_there_Å": "O 1.98, O 2.00, O 2.04, O 2.04, Ti 2.56", "guest_moves_Å": 3.2, "film's_largest_move_Å": 0.7, "lesser_sites_passed": 4}, {"top_eV": 2.13, "neighbours_at_the_top_Å": "O 2.00, O 2.04, O 2.08, O 2.32, Ti 2.39", "next_site_eV": 1.05, "neighbours_there_Å": "O 2.03, O 2.04, O 2.04, O 2.10, Ti 2.38, O 2.62", "guest_moves_Å": 3.4, "film's_largest_move_Å": 0.7, "lesser_sites_passed": 3}], "film's_bonds_changed_at_the_end": {"broken": {"Ti–O": 1}}, "lasting_change_in_the_film_eV": 0.0}}, "cell 3": {"search": "13 paths that a learned potential proposed, 328 pulls and 24 bands met 241 sites and 73 converged saddles, in 15,372 force calls, of which the last 4,033 gained little or nothing.", "barrier_eV": {"r²SCAN": 2.68, "r²SCAN+rVV10": 2.65, "PBEsol": 2.96, "HSE06": 2.95, "DD-PBE0": 2.82}, "r²SCAN": {"lowest_site": {"film's_bonds_changed": "none", "neighbours_Å": "O 1.97, O 1.99, O 2.03, O 2.04, Ti 2.50", "guest's_Bader_charge_e": 0.76, "cell's_moment_μB": 0, "highest_filled_level": {"over_the_film's_valence_edge_eV": 1.44, "share_on_the_guest": 0.6}, "film's_strain_energy_eV": 1.46, "atoms_within_3.6_Å_of_the_guest_xyz": "O -1.45 -1.28 0.38; O -0.11 -0.20 -1.97; O 1.59 1.12 -0.57; O -0.03 0.72 1.90; Ti 0.18 1.79 -1.74; Ti -1.19 -0.76 2.23; Ti 2.73 -0.31 -0.08; O -1.56 2.16 -1.44; O 2.48 -0.18 1.79; O 2.06 -1.62 -1.65; O 0.53 -1.81 2.59; Ti 0.18 -1.87 -2.64; Ti 1.42 1.77 2.49; O -3.34 0.41 -0.44; Ti -2.92 -1.55 -0.87; O -2.84 0.13 2.10; O -1.55 -2.40 -2.09"}, "highest_top": {"distance_from_the_lowest_site_Å": 4.5, "film's_bonds_changed_since_then": {"broken": {"Ti–O": 11}, "made": {"Ti–O": 11}}, "neighbours_Å": "O 2.00, O 2.00, O 2.13, Ti 2.44, Ti 2.48, O 2.56, O 2.61, O 2.67", "guest's_Bader_charge_e": 0.79, "cell's_moment_μB": 0, "highest_filled_level": {"over_the_film's_valence_edge_eV": 1.51, "share_on_the_guest": 0.57}, "film's_strain_energy_eV": 2.6, "atoms_within_3.6_Å_of_the_guest_xyz": "O -0.07 1.32 -1.50; O -1.57 -0.46 -1.14; O 0.93 1.38 1.33; Ti 0.09 -0.55 -2.38; Ti -1.88 1.54 -0.49; O -2.29 0.51 1.04; O -0.41 -2.51 0.58; O 2.32 -0.81 1.04; O -0.64 -0.50 2.70; Ti 1.36 -0.11 2.50; Ti -1.98 -2.27 -0.50; O -0.99 3.05 0.26; O 2.71 0.93 -1.48; O 1.85 -1.85 -1.96; Ti 0.55 3.20 1.09; O -0.71 -2.28 -2.55"}, "hops": [{"top_eV": 2.68, "neighbours_at_the_top_Å": "O 2.00, O 2.00, O 2.13, Ti 2.44, Ti 2.48, O 2.56, O 2.61, O 2.67", "next_site_eV": 1.07, "neighbours_there_Å": "O 1.99, O 2.00, O 2.06, O 2.10, O 2.42, Ti 2.43", "guest_moves_Å": 5.5, "film's_largest_move_Å": 0.9, "lesser_sites_passed": 12}, {"top_eV": 2.45, "neighbours_at_the_top_Å": "O 1.91, O 1.99, O 2.00, O 2.56, O 2.66", "next_site_eV": 0.14, "neighbours_there_Å": "O 2.00, O 2.01, O 2.03, O 2.06, O 2.60", "guest_moves_Å": 3.7, "film's_largest_move_Å": 0.9, "lesser_sites_passed": 7}, {"top_eV": 2.24, "neighbours_at_the_top_Å": "O 1.98, O 2.02, O 2.05, O 2.16, O 2.51, Ti 2.60", "next_site_eV": 0.87, "neighbours_there_Å": "O 2.00, O 2.01, O 2.02, O 2.07, Ti 2.43", "guest_moves_Å": 2.5, "film's_largest_move_Å": 0.5, "lesser_sites_passed": 2}, {"top_eV": 2.64, "neighbours_at_the_top_Å": "O 1.96, O 2.03, O 2.06, O 2.29, O 2.35, Ti 2.40", "next_site_eV": 0.8, "neighbours_there_Å": "O 2.00, O 2.02, O 2.03, O 2.03, Ti 2.50, O 2.59", "guest_moves_Å": 1.5, "film's_largest_move_Å": 0.8, "lesser_sites_passed": 1}, {"top_eV": 2.57, "neighbours_at_the_top_Å": "O 1.96, O 2.04, O 2.04, O 2.18, O 2.30, Ti 2.50", "next_site_eV": 0.92, "neighbours_there_Å": "O 1.96, O 2.00, O 2.02, O 2.06", "guest_moves_Å": 1.4, "film's_largest_move_Å": 0.9, "lesser_sites_passed": 1}, {"top_eV": 2.34, "neighbours_at_the_top_Å": "O 1.97, O 1.97, O 2.15, O 2.21", "next_site_eV": 0.69, "neighbours_there_Å": "O 1.95, O 1.96, O 1.99, O 2.07, Ti 3.03", "guest_moves_Å": 2.4, "film's_largest_move_Å": 0.6, "lesser_sites_passed": 3}], "film's_bonds_changed_at_the_end": {"broken": {"Ti–O": 2}, "made": {"Ti–O": 2}}, "lasting_change_in_the_film_eV": 0.22}}}, "run_times": ["further relaxations at one charge, in r²SCAN at the searches' cutoff, in our DFT code, 3 runs (109 atoms): 84 to 98 s each on one H100.", "a stretch of the search for hops, in r²SCAN at the searches' cutoff, in our DFT code, 7 runs (109 atoms): 423 to 895 s each on one H100.", "searches for saddles and their ends with a learned potential, and not DFT, 4 runs (109 atoms): 418 to 817 s each on one shared H100.", "saddles from proposed paths, in r²SCAN at the searches' cutoff, in our DFT code, 2 runs (109 atoms): 233 to 264 s each on one H100.", "bands that could complete a lower chain, in r²SCAN at the searches' cutoff, in our DFT code, 4 runs (109 atoms): 32 to 102 s each on one H100.", "single points in r²SCAN, with the search for lower states, in our DFT code, 11 runs (108 to 109 atoms): 74 to 1,414 s each on 8 vCPUs (AMD EPYC 9755).", "single points in r²SCAN, then r²SCAN+rVV10, then PBEsol, with the search for lower states, in our DFT code, 9 runs (109 atoms): 187 to 497 s each on 8 vCPUs (AMD EPYC 9755).", "single points in HSE06, then DD-PBE0, with the search for lower states, in our DFT code, 9 runs (109 atoms): 33 to 45 s each on one H100.", "relaxations of the film with the guest taken out, in r²SCAN at the searches' cutoff, in our DFT code, 3 runs (108 atoms): 132 to 259 s each on 4 vCPUs (AMD EPYC 9755)."]}